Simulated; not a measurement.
{"formula": "CoGa2GeO6", "space_group": "C2/c", "property": "relaxed structure and formation energy", "method": {"name": "r²SCAN+U (U = 2.3 eV on Co)", "program": "dft", "known_error": "On oxides and halides with a U in our tests, it missed measured formation enthalpies by 0.03 eV per atom and volumes by 1% on average. Its competing phases and elements may have used one too. Put on one zero, their energies agreed within 0.13 meV per atom in nine of ten, but about one magnetic run in fifty ended in another state."}, "notes": ["A learned potential took the relaxation's first steps, and DFT finished it. No distortion of lower symmetry was looked for, except any that an order of spins or orbitals brings, so the crystal may be unstable against one.", "The hull is built from a list of measured and predicted phases of these elements, in the same method. Most of those were relaxed by a learned potential and then loosely by DFT, which in a few left the potential's cell as it was.", "The energies of the metals with a U, and of O₂, F₂ and Cl₂, each have a shift that is fitted to measured formation enthalpies.", "A label such as O1 counts that element's sites, in the structure's order.", "Our list of phases has no other structure of this formula, so none was compared.", "Its gap is called direct or indirect in the zone of the magnetic cell, which is twice as large as the crystal's primitive cell and folds its bands.", "In our tests on oxides, the gap in r²SCAN with a U missed measured ones by 0.5 eV on average, and was about as often too wide as too narrow.", "r²SCAN+U can choose the wrong magnetic order, or give one to a crystal that really has none."], "caution": "Some of these results are doubtful; see the notes after them.", "structure": {"cell": {"a": 9.339, "b": 8.837, "c": 5.157, "beta": 97.81}, "sites": [["Co", "4e", 0, 0.0871, 0.25], ["Ga", "8f", 0.1865, 0.4028, 0.2951], ["Ge", "4e", 0, 0.7348, 0.25], ["O", "8f", 0.1044, 0.2555, 0.0805], ["O", "8f", 0.1147, 0.1035, 0.6321], ["O", "8f", 0.129, 0.4136, 0.63]], "relaxed_in": "r²SCAN+U (U = 2.3 eV on Co)", "before_relaxation": {"source": "a calculated one from the Alexandria database", "space_group": "C2/c", "cell": {"a": 9.505, "b": 8.945, "c": 5.19, "beta": 98.27}, "sites": [["Co", "4e", 0, 0.0836, 0.25], ["Ga", "8f", 0.1869, 0.4019, 0.2937], ["Ge", "4e", 0, 0.7336, 0.25], ["O", "8f", 0.1057, 0.2527, 0.0808], ["O", "8f", 0.1147, 0.1032, 0.63], ["O", "8f", 0.1289, 0.4143, 0.6285]]}}, "values": {"formation_energy_eV_per_atom": -1.909, "energy_above_hull_meV_per_atom": 35, "band_gap_eV": 1.83, "gap_is_direct": true, "least_direct_gap_eV": 1.83, "density_g_per_cm3": 5.78, "volume_Å3_per_atom": 10.54, "magnetic_order": "antiferromagnetic", "kind_of_order_is_decided_in_this_method": true, "net_moment_μB_per_formula_unit": 0.0, "dimensions_of_bonding": 3, "is_polar": false, "nearest_neighbours_Å": {"Ga–O": 1.81, "Ge–O": 1.85, "Co–O": 2.04}, "neighbours": {"Co": "6 O (2 at 2.04, 2 at 2.12 and 2 at 2.13 Å) [CoO₆ octahedron, angles 75 to 100°]", "Ga": "4 O (1 at 1.81, 1 at 1.84 and 2 at 1.88 Å) [GaO₄ tetrahedron, angles 103 to 117°]", "Ge": "6 O (2 at 1.85, 2 at 1.93 and 2 at 1.94 Å) [GeO₆ octahedron, angles 85 to 95°]", "O1": "1 Ga at 1.81 Å, 1 Ge at 1.85 Å and 1 Co at 2.04 Å", "O2": "1 Ga at 1.84 Å, 1 Ge at 1.93 Å and 2 Co at 2.12 and 2.13 Å", "O3": "2 Ga at 1.88 Å and 1 Ge at 1.94 Å"}, "shortest_distances_of_other_pairs_Å": {"Co–Co": 3.0, "Co–Ge": 3.02, "Ga–Ga": 3.1, "Co–Ga": 3.28, "Ga–Ge": 3.32}, "lowest_mixture_of_other_formulas": [{"formula": "CoGa2O4", "space_group": "Fd-3m", "share_of_atoms": 0.7, "formation_energy_eV_per_atom": -1.956, "structure_is_from": "the Materials Project"}, {"formula": "GeO2", "space_group": "P4_2/mnm", "share_of_atoms": 0.3, "formation_energy_eV_per_atom": -1.917, "structure_is_from": "the Materials Project"}], "energy_above_that_mixture_meV_per_atom": 35}, "notes_on_the_results": {"notes": ["Through its 6 O, Co shares edges with 2 Co and 3 Ge, and corners with 6 Ga. Through its 4 O, Ga shares corners with 3 Co, 2 Ga (Ga–O–Ga 111°) and 4 Ge. Through its 6 O, Ge shares edges with 3 Co, and corners with 8 Ga.", "The formation energy is relative to Co's fitted energy, α-Ga, diamond Ge and O₂'s fitted energy.", "Occupations of the d shells' natural orbitals, out of 1 for each spin, with U = 2.3 eV on Co: Co, majority 1.00 × 3, 0.99 × 2 and minority 0.99 × 2, 0.13, 0.11, 0.03.", "The electrons with a U may settle in several states, and this is the lowest that a search found in this cell."]}, "run_times": {"relaxation_and_ground_state": ["The learned potential PET-OMat, first guess at the structure, which DFT may not use (20 atoms): 9 s on 4 vCPUs (Intel Xeon).", "r²SCAN+U single point, 8 runs (20 atoms): from 11 s (48 k-points, light settings) to 32 s (48 k-points, spin-polarised, light settings) on 4 vCPUs (AMD EPYC), summing to 2.9 min.", "r²SCAN+U single point, 13 runs (spin-polarised): from 11 s (40 atoms, 16 k-points, light settings) to 34 s (40 atoms, 96 k-points) on 16 vCPUs (AMD EPYC), summing to 3.7 min.", "r²SCAN+U search for the lowest filling of the orbitals, 3 runs (spin-polarised, light settings): from 26 s (40 atoms, 6 k-points) to 8.5 min (20 atoms, 12 k-points) on 4 vCPUs (AMD EPYC), summing to 13 min.", "r²SCAN+U relaxation, 2 runs (20 atoms, 48 k-points, spin-polarised): 17 s (6 steps) and 28 s (7 steps) on 16 vCPUs (AMD EPYC).", "r²SCAN+U single point (20 atoms, 48 k-points, spin-polarised): 48 s on 4 vCPUs (AMD EPYC).", "r²SCAN+U single point with band energies, 2 runs (40 atoms, 96 k-points, spin-polarised): 37 s (bands at 10 k-points) and 56 s (bands at 46 k-points) on 16 vCPUs (AMD EPYC).", "Together these used 2.7 vCPU-hours."]}}